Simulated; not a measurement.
{"formula": "Ag2Ga6Al", "space_group": "P-6m2", "property": "Bader charges", "method": {"name": "r²SCAN, with Bader's analysis of the density", "program": "our DFT code", "known_error": "In our tests on over 100 crystals, our DFT code's and VASP's mean charges of an element differed by 0.01 e in the median, and by about 0.3 e at most, in perchlorates, where our DFT code's match a calculation with all the electrons."}, "notes": ["Sites are numbered by element in the order of the structure's list, and are given only where an element's atoms differ by 0.05 e or more.", "A Bader charge is not an oxidation state: in a salt it's usually smaller, and in an alloy it also counts how the atoms share the space.", "Our own script averages the atoms' charges, and gives any maximum of the density on a bond between two like atoms of a non-metal or metalloid to those atoms.", "Electrons between the atoms, as in an electride, count as an atom's unless the density has a maximum there."], "values": {"mean_charges_e": {"Ag": -0.13, "Ga": -0.01, "Al": 0.33}, "charges_of_unlike_sites_e": {"Ga1": -0.16, "Ga2": 0.05, "Ga3": 0.07}, "mean_basin_volumes_Å3": {"Ag": 17.7, "Ga": 17.6, "Al": 15.6}}, "structure": {"cell": {"a": 2.891, "c": 21.63}, "sites": [["Ag", "2g", 0, 0, 0.3317], ["Ga", "2g", 0, 0, 0.1094], ["Ga", "2h", "1/3", "2/3", 0.2216], ["Ga", "2h", "1/3", "2/3", 0.4394], ["Al", "1c", "1/3", "2/3", 0]], "relaxed_in": "r²SCAN", "starting_structure": "a calculated one from the Alexandria database"}, "ground_state": {"method": "r²SCAN", "program": "our DFT code", "energy_above_hull_meV_per_atom": 130, "magnetic_order": "none"}, "run_times": {"this_property": ["Our DFT code, r²SCAN single point with Bader charges (9 atoms, 867 k-points): 41 s on 4 vCPUs (Intel Xeon)."]}}